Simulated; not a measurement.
{"formula": "C4H17B11", "space_group": "P2_1/m", "property": "band gap", "method": {"name": "HSE06, without phonons or spin–orbit coupling, but for the values that name the coupling", "program": "dft", "known_error": "In our tests on crystals of molecules or rare-gas atoms, HSE06's gap was 2 to 4.6 eV narrower than our G₀W₀'s and 3.8 narrower than one measured band gap, though 0.3 above one edge of absorption."}, "structure": {"cell": {"a": 6.871, "b": 11.144, "c": 7.871, "beta": 115.11}, "sites": [["C", "4f", 0.1495, 0.1212, 0.2537], ["C", "4f", 0.2255, 0.1856, 0.4377], ["H", "2e", 0.013, 0.25, 0.8461], ["H", "2e", 0.513, 0.25, 0.1109], ["H", "2e", 0.608, 0.25, 0.5165], ["H", "4f", 0.0071, 0.6555, 0.8437], ["H", "4f", 0.0656, 0.6137, 0.4903], ["H", "4f", 0.2616, 0.1368, 0.1904], ["H", "4f", 0.137, 0.0253, 0.2719], ["H", "4f", 0.3016, 0.0298, 0.8947], ["H", "4f", 0.2805, 0.6181, 0.1188], ["H", "4f", 0.3782, 0.0049, 0.5698], ["B", "2e", 0.1527, 0.25, 0.7945], ["B", "2e", 0.4359, 0.25, 0.9437], ["B", "2e", 0.4918, 0.25, 0.5927], ["B", "4f", 0.1006, 0.1626, 0.5965], ["B", "4f", 0.312, 0.1195, 0.8176], ["B", "4f", 0.3546, 0.1027, 0.6168], ["B", "4f", 0.4449, 0.6722, 0.1834]], "relaxed_in": "r²SCAN+rVV10", "starting_structure": "a measured one from the Crystallography Open Database"}, "values": {"band_gap_eV": 4.34, "gap_type": "direct", "valence_top_at": "Γ", "conduction_bottom_at": "Γ", "least_direct_gap_eV": 4.34, "band_gap_with_spin_orbit_eV": 4.34}, "ground_state": {"method": "r²SCAN+rVV10", "program": "dft", "energy_above_hull_meV_per_atom": 67, "band_gap_eV": 3.58, "magnetic_order": "none"}, "notes_on_the_results": {"notes": ["Spin–orbit coupling doesn't change the gap in r²SCAN on this structure, and so is taken not to change HSE06's.", "The remaining notes are on the crystal's structure and ground state.", "Its volume ends 9% smaller than in the measured structure from which it began. The calculation leaves out thermal and zero-point expansion."]}, "run_times": {"this_property": ["HSE06 single point with band energies (64 atoms, 12 k-points, bands at 7 k-points): 17 s on 16 vCPUs (AMD EPYC).", "r²SCAN single point, 2 runs (64 atoms): 6 s (18 k-points) and 18 s (90 k-points) on 16 vCPUs (AMD EPYC).", "r²SCAN single point with band energies, 3 runs (64 atoms, 18 k-points): from 6 s (bands at 12 k-points) to 13 s (bands at 57 k-points) on 16 vCPUs (AMD EPYC), summing to 30 s.", "r²SCAN+SOC single point with band energies (64 atoms, 18 k-points, with a search for the band edges over many further k-points): 19 s on 16 vCPUs (AMD EPYC).", "Together these used 24 vCPU-minutes.", "Of these, the runs added for a study of the band edges with spin–orbit coupling (methods run: r²SCAN, r²SCAN+SOC) used 19 vCPU-minutes.", "A calculation may also rest on runs that weren't added for it."]}}